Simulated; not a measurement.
{"formula": "Y3PdZn3Si2", "space_group": "P-62m", "property": "electron–phonon coupling and superconductivity", "method": {"name": "Harmonic phonons and their coupling to the electrons by linear response in r²SCAN, without spin–orbit coupling, and then the isotropic Eliashberg equations, with an assumed μ* of 0.13, the conventional value (arXiv:cond-mat/9604124), which we take at the phonons' root mean square energy", "program": "dft", "known_error": "In our tests on 39 superconductors it gave 0.3 to 5.5 times the measured transition temperature, and typically 1.3 times, on 20 its λ was typically 1.5 times the value inferred from experiment, and a few metals that hardly superconduct, or don't, got transitions of up to 12 K."}, "notes": ["The mesh of phonons stands for a supercell 13 Å wide. The electrons' smearing of 0.4 eV, with which the phonons were calculated, can hide a weak charge-density wave. For the sums over the Fermi surface, the phonons and their coupling were interpolated onto a much denser mesh.", "Spin fluctuations are left out, and if they are strong here they would lower the transition, or remove it.", "Our own script gets the gap at 0 K, which is Δ and not 2Δ, from the isotropic transition by Mitrović's fit, the coherence length from that gap, and the penetration depth from λ and the plasma energy, as means over directions for a crystal without defects."], "caution": "Some of these results are doubtful; see the notes after them.", "structure": {"cell": {"a": 6.874, "c": 4.22}, "sites": [["Y", "3f", 0.4151, 0, 0], ["Pd", "1a", 0, 0, 0], ["Zn", "3g", 0.7587, 0, 0.5], ["Si", "2d", "1/3", "2/3", 0.5]], "relaxed_in": "r²SCAN", "starting_structure": "a guess, made by putting other elements into another crystal's structure, and relaxing or resizing it with learned potentials"}, "values": {"electron_phonon_coupling_lambda": 0.43, "lambda_by_the_element_that_moves": {"Y": 0.14, "Pd": 0.06, "Zn": 0.16, "Si": 0.08}, "three_lowest_branches_share_of_lambda_percent": 24, "most_strongly_coupled_share_of_the_zone_that_gives_half_of_lambda_percent": 34, "superconducting_temperature_K": 0.46, "superconducting_temperature_at_other_mu_star_K": {"0.10": 0.97, "0.16": 0.18}, "superconducting_temperature_anisotropic_K": 0.69, "superconducting_temperature_by_mcmillans_formula_K": 0.55, "superconducting_temperature_by_allen_and_dynes_formula_K": 0.56, "superconducting_gap_meV": 0.071, "london_penetration_depth_nm": 83, "coherence_length_nm": 730, "sommerfeld_coefficient_with_phonon_enhancement_mJ_per_K2_per_mol_of_formula_units": 15, "states_of_both_spins_at_fermi_level_per_eV_per_atom": 0.48, "plasma_energy_eV": 2.9, "root_mean_square_fermi_speed_1e6_m_per_s": 0.35, "coupling_weighted_logarithmic_mean_phonon_energy_meV": 15, "coupling_weighted_root_mean_square_phonon_energy_meV": 19, "lambda_times_mean_square_phonon_energy_meV2": 160, "phonon_energy_below_which_half_of_lambda_lies_meV": 15, "highest_phonon_energy_meV": 40}, "ground_state": {"method": "r²SCAN", "program": "dft", "energy_above_hull_meV_per_atom": 0, "magnetic_order": "none"}, "notes_on_the_results": {"notes": ["The density of states is averaged over much less than 0.1 eV, and a mean over that range differs from it.", "The anisotropic transition temperature is from equations that let the gap vary over the Fermi surface, and follow the density of states away from the Fermi level. At a quarter of that temperature, the middle 90% of the states at the Fermi level have gaps of 0.054 to 0.132 meV, a spread of 85% of their mean. With a transition under 1 K, that spread is unsure, and isn't among the values.", "With an eighth of the points on the mesh for the Fermi surface, λ comes out 2% lower, and the transition within 0.1 K. The full mesh's density of states is within 3% of the converged one. The phonons' own mesh wasn't refined. At q = (0, 0, 0.5) and q = (0.5, 0, 0.5) in the reciprocal axes of the cell that is given, where a distortion would double the primitive cell, the phonons are merely interpolated, so an instability there could be missed."]}, "run_times": {"this_property": ["r²SCAN single point, 2 runs (9 atoms): 9 s (96 k-points) and 20 s (588 k-points) on 4 vCPUs (Intel Xeon).", "r²SCAN relaxation (9 atoms, 324 k-points, 2 steps): 18 s on 4 vCPUs (Intel Xeon).", "r²SCAN DFPT electron–phonon coupling with its ground state, Boltzmann resistivity and Eliashberg equations (9 atoms, 324 k-points, 12-point q-mesh, 6,144-point fine k- and q-mesh): 6.6 min on 60 vCPUs (Intel Xeon).", "Together these used 6.7 vCPU-hours."]}}